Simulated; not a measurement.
{"formula": "Tl2PdI2Br2", "space_group": "Pmm2", "property": "spin–orbit splittings at the band edges", "method": {"name": "r²SCAN with spin–orbit coupling", "program": "dft", "known_error": "In our tests on 11 semiconductors with no atom heavier than tellurium, r²SCAN's split-off energies were typically 5% under the measured ones (in Carrier and Wei, arXiv:cond-mat/0403409), while its gaps are usually too narrow, and its spin splittings have had only one test against measurement (Sakano et al., arXiv:1205.3005)."}, "notes": ["The bands, and so the gap, were made self-consistent with spin–orbit coupling, with no atom moved.", "Coordinates of k are in the reciprocal axes of the conventional cell."], "caution": "Some of these results are doubtful; see the notes after them.", "values": {"r²SCAN_gap_without_the_coupling_eV": 0.67, "r²SCAN_gap_with_the_coupling_eV": 0.57, "valence_top_at": "Γ", "conduction_bottom_at": "near k = (0.02, 0.5, 0.5)", "valence_spin_splitting_meV": 0, "valence_spin_splitting_coefficient_α_eV_Å": "under 0.05", "conduction_spin_splitting_meV": 7, "conduction_spin_splitting_coefficient_α_eV_Å": 0.11}, "structure": {"cell": {"a": 4.346, "b": 7.659, "c": 7.642}, "sites": [["Tl", "1a", 0, 0, 0], ["Tl", "1b", 0, 0.5, 0.4511], ["Pd", "1c", 0.5, 0, 0.4744], ["I", "2h", 0.5, 0.2401, 0.7149], ["Br", "2h", 0.5, 0.2297, 0.2442]], "relaxed_in": "r²SCAN+rVV10", "starting_structure": "a calculated one from the Open Quantum Materials Database"}, "ground_state": {"method": "r²SCAN+rVV10", "program": "dft", "energy_above_hull_meV_per_atom": 57, "magnetic_order": "none"}, "notes_on_the_results": {"notes": ["In so narrow a gap the coupling may have inverted the bands, which this calculation doesn't check.", "r²SCAN's gap with the coupling, 0.57 eV, is well under HSE06's with spin–orbit coupling, 1.21, which can make the spin splittings many times too large.", "Without the coupling, the valence edge at Γ has three levels within 441 meV. With it, the second pair of levels there lies 295 meV lower than the first, and the third 530 meV lower. The closest fit to one threefold level has a split-off energy of 251 meV. That doesn't count as a value, since levels so far apart may be unrelated, and fit by chance.", "Without the coupling, the conduction edge isn't a threefold level that lies clear of the other bands, so it gets no split-off energy.", "Spins at the valence edge: the band's two branches lie within 1 meV of each other. Near Γ they have no splitting that is linear in k, or one with a coefficient under 0.05 eV Å. The fit gives about 0.013, which is too small to be resolved here.", "Spins at the conduction edge: the band's two branches lie 6.5 meV apart. The edge lies 0.030 Å⁻¹ from the zone-boundary point k = (0, 0.5, 0.5), where time reversal makes them meet, and 1.8 meV lower than the band there. Near that point they part by 2αk, with a linear coefficient α of 0.11 eV Å across [0 0 1] and next to nothing along it. The spins circle round the point at right angles to k, in Rashba's pattern. Their component along any one axis makes up at most 53% of their squared length, with each direction of k weighted by its splitting squared. Rashba's pattern makes up 100% of the spins' squared length, with the same weights.", "The remaining notes are on the crystal's structure and ground state.", "In our tests on compounds of Rh, Ir, Pd, Pt or Au with oxygen or a halogen, so narrow a gap in r²SCAN+rVV10 was typically 45 to 65% narrower than HSE06's, which may itself be too wide."]}, "run_times": {"this_property": ["r²SCAN single point, 2 runs (7 atoms): 14 s (54 k-points) and 21 s (160 k-points) on 4 vCPUs (Intel Xeon).", "r²SCAN single point with band energies (7 atoms, 90 k-points, bands at 120 k-points): 11 s on 16 vCPUs (Intel Xeon).", "r²SCAN single point with band energies, 2 runs (7 atoms, 90 k-points): 19 s (bands at 7 k-points) and 23 s (bands at 22 k-points) on 4 vCPUs (Intel Xeon).", "r²SCAN+SOC single point with band energies (7 atoms, 54 k-points, with a search for the band edges over many further k-points): 28 s on 16 vCPUs (Intel Xeon).", "Together these used 16 vCPU-minutes."]}}